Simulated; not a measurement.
{"formula": "Sm5Nb2O12", "space_group": "C2/m", "property": "band gap", "method": {"name": "HSE06, without phonons or spin–orbit coupling", "program": "our DFT code", "known_error": "We have no test on such magnets, and in our tests on 44 magnetic insulators of 3d metals HSE06 missed the measured gap by 0.7 eV on average."}, "notes": ["Whether the gap is direct is judged in the zone of the magnetic cell, which is twice as large as the crystal's primitive cell and folds its bands.", "Real 4f levels can lie within the gap, and absorb light below it.", "An atomic sphere holds only a third to three quarters of a 4d or 5d ion's spin.", "The remaining notes are on the crystal's structure and ground state.", "Sm is calculated as trivalent, with its 4f electrons held in the core, so their moment and levels are left out. Its PAW file is pslibrary's, regenerated with an added f projector that was set by agreement with VASP.", "Sm's empty 4f level may really lie below the conduction band, and narrow the gap.", "r²SCAN can choose the wrong magnetic order, or give one to a crystal that really has none."], "values": {"band_gap_eV": 1.8, "gap_type": "indirect, but nearly direct", "least_direct_gap_eV": 1.81, "sizes_of_the_largest_moments_within_atomic_spheres_μB": {"Nb": 0.2}}, "structure": {"cell": {"a": 12.579, "b": 5.981, "c": 7.572, "beta": 107.55}, "sites": [["Sm", "2a", 0, 0, 0], ["Sm", "4i", 0.304, 0, 0.1387], ["Sm", "4i", 0.3086, 0, 0.672], ["Nb", "4h", 0, 0.2355, 0.5], ["O", "4i", 0.0005, 0, 0.6915], ["O", "4i", 0.4992, 0, 0.6827], ["O", "8j", 0.1548, 0.2508, 0.0761], ["O", "8j", 0.1622, 0.2634, 0.5815]], "relaxed_in": "r²SCAN", "starting_structure": "a calculated one from the Open Quantum Materials Database"}, "ground_state": {"method": "r²SCAN", "program": "our DFT code", "energy_above_hull_meV_per_atom": 1, "band_gap_eV": 0.95, "magnetic_order_without_4f_moments": "antiferromagnetic"}, "run_times": {"this_property": ["Our DFT code, HSE06 single point with band energies (38 atoms, 18 k-points, bands at 10 k-points, spin-polarised): 30 min on 32 vCPUs (Intel Xeon)."]}}